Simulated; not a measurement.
{"formula": "Na6NiO4", "space_group": "Cc", "property": "electric field gradients and quadrupole couplings", "method": {"name": "r²SCAN+U (U = 2.4 eV on Ni)", "program": "our DFT code", "known_error": "In our tests on 74 crystals, none a known magnet or with a U, 83 quadrupole couplings lay typically 10% from the measured ones, but small ones can be far off, and in four salts with nearly degenerate d orbitals Fe's Mössbauer splittings were mostly 1.6 to 3 times too large."}, "notes": ["The gradients are for atoms at rest. Vzz is the tensor's principal value of largest size. A coupling is the size of eQVzz/h, for the isotope's tabulated quadrupole moment Q (Stone, IAEA, INDC(NDS)-0833, 2021). A site's number counts its element's sites in the structure's order.", "The gradient at Ni is less sure than the known error says. In our repeats of gradients over 0.3 × 10²¹ V/m² that passed our other checks, our DFT code's and VASP's sizes differed by over a quarter at 17 of 48 sites of Ni and 12 of 44 of Ir, against 4% of all others.", "The gradients are those of the magnetic state, whose order, uneven filling of the orbitals or slight distortion can give a site a gradient or an asymmetry that the structure's symmetry forbids. Where it makes a site's atoms differ, the largest is given. An NQR line leaves out the hyperfine field of that order, which would split it.", "The remaining notes are on the crystal's structure and ground state.", "In our tests on oxides of divalent Mn or Ni, the gap in r²SCAN with a U was mostly too narrow, by up to 1.8 eV.", "r²SCAN+U can choose the wrong magnetic order, or give one to a crystal that really has none.", "With a U, an order of the d orbitals can distort a crystal far more than it really does."], "caution": "Some of these results are doubtful; see the notes after them.", "structure": {"cell": {"a": 7.527, "b": 13.072, "c": 5.803, "beta": 90.01}, "sites": [["Na", "4a", 0, 0.0374, 0], ["Na", "4a", 0.0007, 0.3568, 0.3282], ["Na", "4a", 0.2023, 0.2342, 0.0007], ["Na", "4a", 0.2136, 0.4284, 0.827], ["Na", "4a", 0.289, 0.0714, 0.3288], ["Na", "4a", 0.3074, 0.2693, 0.4929], ["Ni", "4a", 0.0063, 0.1654, 0.6092], ["O", "4a", 0.2208, 0.0918, 0.7205], ["O", "4a", 0.2841, 0.4045, 0.2152], ["O", "4a", 0.497, 0.1896, 0.2157], ["O", "4a", 0.4973, 0.3315, 0.7693]], "relaxed_in": "r²SCAN+U (U = 2.4 eV on Ni)", "starting_structure": "a calculated one from the Materials Project"}, "values": {"sites": {"Na1": {"Vzz_1e21_V_per_m2": -0.65, "asymmetry": 0.27, "Vzz_axis": "along c", "isotope": "23Na", "quadrupole_coupling_size_MHz": 1.62, "highest_NQR_line_MHz": 0.822}, "Na2": {"Vzz_1e21_V_per_m2": 1.64, "asymmetry": 0.59, "Vzz_axis": "at 85° to its shortest bond (to O)", "isotope": "23Na", "quadrupole_coupling_size_MHz": 4.11, "highest_NQR_line_MHz": 2.17}, "Na3": {"Vzz_1e21_V_per_m2": -0.52, "asymmetry": 1.0, "isotope": "23Na", "quadrupole_coupling_size_MHz": 1.32, "highest_NQR_line_MHz": 0.76}, "Na4": {"Vzz_1e21_V_per_m2": 1.62, "asymmetry": 0.53, "Vzz_axis": "at 77° to its shortest bond (to O)", "isotope": "23Na", "quadrupole_coupling_size_MHz": 4.08, "highest_NQR_line_MHz": 2.13}, "Na5": {"Vzz_1e21_V_per_m2": 1.9, "asymmetry": 0.72, "Vzz_axis": "at 85° to its shortest bond (to O)", "isotope": "23Na", "quadrupole_coupling_size_MHz": 4.79, "highest_NQR_line_MHz": 2.59}, "Na6": {"Vzz_1e21_V_per_m2": -0.86, "asymmetry": 0.16, "Vzz_axis": "along c", "isotope": "23Na", "quadrupole_coupling_size_MHz": 2.16, "highest_NQR_line_MHz": 1.09}, "Ni": {"Vzz_1e21_V_per_m2": -6.14, "asymmetry": 0.23, "isotope": "61Ni", "quadrupole_coupling_size_MHz": 24.1, "highest_NQR_line_MHz": 12.1}, "O1": {"Vzz_1e21_V_per_m2": 2.1, "asymmetry": 0.12, "isotope": "17O", "quadrupole_coupling_size_MHz": 1.3, "highest_NQR_line_MHz": 0.388}, "O2": {"Vzz_1e21_V_per_m2": 4.43, "asymmetry": 0.06, "isotope": "17O", "quadrupole_coupling_size_MHz": 2.74, "highest_NQR_line_MHz": 0.823}, "O3": {"Vzz_1e21_V_per_m2": 4.24, "asymmetry": 0.02, "isotope": "17O", "quadrupole_coupling_size_MHz": 2.63, "highest_NQR_line_MHz": 0.788}, "O4": {"Vzz_1e21_V_per_m2": 3.46, "asymmetry": 0.11, "isotope": "17O", "quadrupole_coupling_size_MHz": 2.14, "highest_NQR_line_MHz": 0.641}}}, "ground_state": {"method": "r²SCAN+U", "program": "our DFT code", "energy_above_hull_meV_per_atom": 22, "magnetic_order": "ferromagnetic", "kind_of_order_is_decided_in_this_method": false}, "notes_on_the_results": {"notes": ["Where the asymmetry is near 1, Vzz's sign and axis say little.", "The remaining notes are on the crystal's structure and ground state.", "The crystal's relaxation began in space group P6_3mc with 22 atoms in the primitive cell, and didn't keep that symmetry.", "The magnetic order is undecided, since the lowest states are too close to rank with confidence.", "The gap depends on the order: in r²SCAN+U and on the same k-points, another state, with opposed spins and no net moment, has a gap that is 0.06 eV wider.", "The electrons with a U may settle in several states, and this is the lowest that a search found in this cell."]}, "run_times": {"this_property": ["Our DFT code, r²SCAN+U single point with electric field gradients (22 atoms, 160 k-points, spin-polarised): 82 s on 16 vCPUs (Intel Xeon)."]}}